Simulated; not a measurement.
{"formula": "La(CN2)F", "space_group": "P2_1/m", "property": "electronic permittivity and Born charges", "method": {"name": "HSE06 perturbation theory, with the ions held, on the structure from r²SCAN", "program": "dft", "known_error": "In our tests of HSE06 on 19 crystals without moments, the electronic permittivity was typically 2% from the measured one, and at worst 35% too low."}, "notes": ["The indices and the reflectance, at normal incidence, hold well below the gap and above the vibrations, and the polarisability is by Clausius and Mossotti's relation. A single permittivity is a mean over directions, and the single index and the reflectance follow from the mean electronic permittivity. The principal indices are listed lowest first, and the birefringence is their spread.", "Tensors have x along a and y in the plane of a and b, and a Born tensor is that of the atom at its site's listed position, with a row for each direction of the field. An element's sites are numbered in the structure's order.", "The structure's stability wasn't tested in HSE06.", "The remaining notes are on the crystal's structure and ground state.", "The gap in r²SCAN is typically 20 to 30% too narrow, by our tests."], "values": {"electronic_permittivity": 3.83, "refractive_index": 1.96, "principal_refractive_indices": [1.78, 1.799, 2.253], "birefringence": 0.472, "reflectance_below_the_gap": 0.105, "electronic_polarisability_Å3_per_formula_unit": 7.81, "electronic_permittivity_tensor": [[4.68, 0, -0.77], [0, 3.24, 0], [-0.77, 0, 3.56]], "born_charges_e": [{"site": "La", "mean": 4.28, "tensor": [[4.45, 0, -0.64], [0, 4.23, 0], [-0.59, 0, 4.15]]}, {"site": "C", "mean": 1.81, "tensor": [[4.43, 0, -2.15], [0, -0.02, 0], [-2.13, 0, 1.03]]}, {"site": "N1", "mean": -2.3, "tensor": [[-3.66, 0, 0.95], [0, -1.21, 0], [1.2, 0, -2.02]]}, {"site": "N2", "mean": -2.33, "tensor": [[-3.77, 0, 1.39], [0, -1.46, 0], [1.1, 0, -1.77]]}, {"site": "F", "mean": -1.46, "tensor": [[-1.44, 0, 0.45], [0, -1.54, 0], [0.43, 0, -1.4]]}]}, "structure": {"cell": {"a": 5.4, "b": 3.984, "c": 6.476, "beta": 104.59}, "sites": [["La", "2e", 0.1846, 0.25, 0.2976], ["C", "2e", 0.3377, 0.25, 0.8173], ["N", "2e", 0.1526, 0.25, 0.8951], ["N", "2e", 0.5126, 0.25, 0.7278], ["F", "2e", 0.84, 0.25, 0.4739]], "relaxed_in": "r²SCAN", "starting_structure": "a calculated one from the Alexandria database"}, "ground_state": {"method": "r²SCAN", "program": "dft", "energy_above_hull_meV_per_atom": 0, "magnetic_order": "none"}, "run_times": {"this_property": ["HSE06 single point (10 atoms, 18 k-points): 4 s on 16 vCPUs (AMD EPYC).", "HSE06 DFPT permittivity and Born charges with their ground state (10 atoms, 18 k-points, further k-points of its own for the field's response): 20 s on 16 vCPUs (AMD EPYC).", "Together these used 6.4 vCPU-minutes."]}}